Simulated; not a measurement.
{"series": "Core levels of the compounds MCp2Me2, as free molecules", "what_changes": "the central atom M", "about": "These values are gathered from the members' own records, and the series may have further members that aren't given here. A pair of members is compared in the methods that have both. The methods disagree on it if two put it in opposite orders, each by more than any stated margin, and it's otherwise too close to tell if one is within that margin. Signs are counted likewise. A percentage is null where the mean size is within the margin. Agreement between methods doesn't show that they're right.", "quantities": [{"quantity": "C 1s binding energy from the vacuum level, in eV", "methods_and_checks": ["Plane-wave PAW DFT in VASP 6.6.1, as the difference of total energies with and without a core hole, corrected on a surface for the hole's periodic images. Each functional takes the same structure, which r²SCAN+rVV10 in our DFT code relaxed, mostly from a learned potential's proposal. Each element's binding energies are tied to one measured line, so the functionals' agreement on their size shows little, and it's their changes between members that test them. The runs have a frozen core, and on our test molecules r²SCAN's 2p shifts of Al, Si, P and S were on average 6 to 7% larger than all-electron PySCF's, by up to 0.6 eV, and some metals' were off by as large a share or more. A small shift whose initial- and final-state parts nearly cancel can be off by a larger one. A member with unlike atoms of an element gives the sort that its note names. Unless the quantity names an element, that atom can be of another element from one member to the next, as the one that binds comes first. Outside metals each face has its own zero, its vacuum level, so a change of binding energy between faces includes that of their potentials, and spectra wouldn't show it as it stands. Members can differ in their site and coverage, and their own records have the known errors."], "members": [{"member": "TiCp2Me2", "note": "1s of C bonded to H, 2 C and Ti", "r²SCAN": 290.05, "HSE06": 290.11, "RPBE": 289.97, "PBEsol": 290.16}, {"member": "ZrCp2Me2", "note": "1s of C bonded to H, 2 C and Zr; its sort is unchecked against measurements", "r²SCAN": 290.1, "HSE06": 290.18, "RPBE": 290.01, "PBEsol": 290.19}, {"member": "HfCp2Me2", "note": "1s of C bonded to H, 2 C and Hf; its sort is unchecked against measurements", "r²SCAN": 290.16, "HSE06": 290.23, "RPBE": 290.07, "PBEsol": 290.25}], "agreement": {"margin": 0.1, "all methods": {"on_each_member's_sign": {"agree": 3, "disagree": 0}, "on_each_pair's_order": {"agree": 0, "disagree": 0, "too_close_to_tell": 3}}, "HSE06 against r²SCAN": {"on_each_member's_sign": {"agree": 3, "disagree": 0}, "on_each_pair's_order": {"agree": 1, "disagree": 0, "too_close_to_tell": 2}, "mean_difference": 0.07, "mean_absolute_difference_as_percent_of_the_mean_size": 0.0, "mean_absolute_difference_in_changes_between_members_as_percent_of_their_mean_size": null}, "RPBE against r²SCAN": {"on_each_member's_sign": {"agree": 3, "disagree": 0}, "on_each_pair's_order": {"agree": 0, "disagree": 0, "too_close_to_tell": 3}, "mean_difference": -0.0867, "mean_absolute_difference_as_percent_of_the_mean_size": 0.0, "mean_absolute_difference_in_changes_between_members_as_percent_of_their_mean_size": null}, "PBEsol against r²SCAN": {"on_each_member's_sign": {"agree": 3, "disagree": 0}, "on_each_pair's_order": {"agree": 0, "disagree": 0, "too_close_to_tell": 3}, "mean_difference": 0.0967, "mean_absolute_difference_as_percent_of_the_mean_size": 0.0, "mean_absolute_difference_in_changes_between_members_as_percent_of_their_mean_size": null}}}]}